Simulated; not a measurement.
{"formula": "K2WO4", "space_group": "C2/m", "property": "relaxed structure and ground state", "method": {"name": "MS2", "program": "VASP 6.6.1", "in_general": "The crystal is relaxed with density functional theory in VASP, a plane-wave PAW code, using MS2, a meta-GGA functional, with spin. DFT starts from a learned potential's guess (PET-MAD or PET-OMat) where that lies near the starting structure, and from the starting structure too where the guess goes far. A few collinear magnetic orders are tried wherever a moment survives, and the relaxation keeps the starting symmetry unless such an order lowers it. All this is at 0 K, for perfectly ordered crystals, without zero-point energy, spin–orbit coupling, a Hubbard U or long-range dispersion forces. VASP gives the energies, forces and stresses, and our own optimiser moves the atoms and the cell, with the stress corrected for the finite cutoff. In our tests, runs on one structure settled in states up to 0.17 eV per atom apart, and volumes were up to 8% too small."}, "values": {"volume_Å3_per_atom": 18.38, "density_g_per_cm3": 4.21, "formation_energy_eV_per_atom": -2.207, "band_gap_eV": 4.91, "least_direct_gap_eV": 5.09, "magnetic_order": "none"}, "structure": {"cell": {"a": 12.38, "b": 6.117, "c": 7.558, "beta": 115.94}, "sites": [["K", "4i", 0.0092, 0, 0.234], ["K", "4i", 0.3443, 0, 0.2514], ["W", "4i", 0.3241, 0, 0.7737], ["O", "4i", 0.1664, 0, 0.6169], ["O", "4i", 0.4113, 0, 0.6377], ["O", "8j", 0.1421, 0.2621, 0.0751]], "relaxed_in": "MS2", "starting_structure": "a measured one from the Crystallography Open Database", "before_relaxation": {"space_group": "C2/m", "cell": {"a": 12.39, "b": 6.105, "c": 7.56, "beta": 115.96}, "sites": [["K", "4i", 0.01, 0, 0.235], ["K", "4i", 0.346, 0, 0.259], ["W", "4i", 0.3245, 0, 0.7725], ["O", "4i", 0.164, 0, 0.623], ["O", "4i", 0.416, 0, 0.649], ["O", "8j", 0.141, 0.261, 0.074]]}}, "measured": ["Measured at an unlisted temperature: a = 12.390 Å, b = 6.105 Å, c = 7.560 Å and β = 115.96° (Koster et al., Acta Crystallographica B 25, 1704, 1969; COD 2107025). The relaxed volume is 0.1% larger. In the measured cell, the relaxed fractional coordinates put every atom within 0.08 Å of its measured place."], "notes_on_the_results": {"notes": ["Relaxed K₂WO₄: space group C2/m, 14 atoms in the primitive cell, 18.38 Å³ per atom, 4.21 g/cm³", "Neighbours: K1 has 8 O at 2.69 to 3.23 Å. K2 has 8 O at 2.66 to 3.24 Å. W has 4 O (2 at 1.78 and 2 at 1.79 Å) [WO₄ tetrahedron]. O1 has 1 W at 1.79 Å and 4 K (1 at 2.69, 1 at 2.85 and 2 at 3.24 Å). O2 has 1 W at 1.79 Å and 4 K (1 at 2.66, 1 at 2.76 and 2 at 3.23 Å). O3 has 1 W at 1.78 Å and 4 K at 2.77 to 2.93 Å. The shortest K–K distance is 3.44 Å and K–W 3.51 Å.", "Formation energy: −2.207 eV per atom, from bcc K (space group Im-3m), bcc W (space group Im-3m) and O₂ molecules.", "Magnetism: no moments survive from a start with parallel spins.", "Band gap (MS2): 4.91 eV, indirect, from the zone-boundary point k = (1, 0, −0.5) to Γ. The least direct gap is 5.09 eV, at Γ. Here k is in the reciprocal axes of the conventional cell."]}, "run_times": {"this_calculation": ["VASP, MS2 single point, 2 runs (14 atoms): 4.9 min (3×3×3 k-mesh, spin-polarised, light settings) and 5.8 min (72 k-points) on 4 vCPUs (AMD EPYC).", "The learned potential PET-OMat, finite-difference Hessian to precondition DFT's relaxation (14 atoms): 13 s on 4 vCPUs (Intel Xeon).", "VASP, MS2 relaxation (14 atoms, 3×3×3 k-mesh, 4 steps): 4.4 min on 16 vCPUs (Intel Xeon).", "VASP, MS2 single point with band energies (14 atoms, 36 k-points, bands at 99 k-points): 6.3 min on 16 vCPUs (AMD EPYC).", "Together these used 3.6 vCPU-hours."]}}